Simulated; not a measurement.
{"formula": "Y3ZnGa12", "space_group": "P4/mmm", "property": "orbital make-up of the electronic states", "method": {"name": "r²SCAN, with Löwdin's projections of the states", "program": "our DFT code", "known_error": "In our tests on 61 crystals, our DFT code and VASP agreed within 0.05 eV on a centre and 1 point on a share nine times in ten, but another choice of orbitals often changes a share by 10 to 60% of itself, and typically moves a centre by 0.1 eV, or by 0.3 for an early metal's d and 0.7 for a metal's p."}, "notes": ["Our DFT code projects the states on free atoms' orbitals, made orthogonal by Löwdin's method, and our own script averages over energy, so counts and shares are approximate.", "A shell's centre is the mean energy of the middle 80% of its filled states, over all its element's atoms, and its marks are the means around their 10% and 90% points. Its count includes its share of the bonds, so a formally empty shell has one too.", "In our tests against measurement (in arXiv:1505.05245 and arXiv:2007.11150), r²SCAN put the d states of Zn and Cd 1.6 to 3.2 eV too high.", "Energies are from the Fermi level, and states are counted down to −17 eV. A shell may have gaps between its marks, so its centre is a mean and needn't be a level. Weight in a distant band can pull a mark far out, and the centre too.", "Densities of states are of both spins, and are converged to about 5%, except beside narrow peaks and in dips. Those at the Fermi level are averaged over about 0.1 eV, so beside a steep edge they take in its tail.", "The rest of the states lies in shells that aren't named, such as most elements' outer s, or in no orbital, as between the atoms. Most metals' empty p shells aren't projected on, so their neighbours' counts and shares take in part of that weight.", "The d shell of Y is wide enough to take in part of the neighbours' states, so its weight in the filled states and at the Fermi level can be too high."], "structure": {"cell": {"a": 4.215, "c": 16.796}, "sites": [["Y", "1a", 0, 0, 0], ["Y", "2g", 0, 0, 0.2595], ["Zn", "1b", 0, 0, 0.5], ["Ga", "1c", 0.5, 0.5, 0], ["Ga", "1d", 0.5, 0.5, 0.5], ["Ga", "2h", 0.5, 0.5, 0.2407], ["Ga", "4i", 0, 0.5, 0.1286], ["Ga", "4i", 0, 0.5, 0.3914]], "relaxed_in": "r²SCAN", "starting_structure": "a calculated one from the Alexandria database"}, "values": {"filled_shells": {"Y 4d": {"electrons_per_atom": 2.4, "centre_eV": -2.7, "lower_mark_eV": -6.8, "upper_mark_eV": -0.6}, "Zn 3d": {"electrons_per_atom": 9.9, "centre_eV": -7.99, "lower_mark_eV": -8.3, "upper_mark_eV": -7.5}, "Ga 4s": {"electrons_per_atom": 1.1, "centre_eV": -6.01, "lower_mark_eV": -9.7, "upper_mark_eV": -1.8}, "Ga 4p": {"electrons_per_atom": 2.0, "centre_eV": -3.62, "lower_mark_eV": -8.5, "upper_mark_eV": -0.8}}, "states_at_the_fermi_level_per_eV_per_atom": 0.3, "mean_states_per_eV_per_atom_in_ranges_from_the_fermi_level": {"−1.5 to 0 eV": 0.39, "−0.3 to 0 eV": 0.29, "0 to 0.3 eV": 0.31, "0 to 1.5 eV": 0.4}, "shares_at_the_fermi_level_percent": {"Ga 4p": 51, "Y 4d": 23, "Ga 4s": 20, "the rest": 5}, "states_at_the_fermi_level_per_eV_per_atom_of_its_element": {"Y 4d": 0.37, "Zn 3d": 0.01, "Ga 4s": 0.081, "Ga 4p": 0.2}}, "ground_state": {"method": "r²SCAN", "program": "our DFT code", "energy_above_hull_meV_per_atom": 95, "magnetic_order": "none"}, "notes_on_the_results": {"notes": ["Within 1.5 eV of the Fermi level the density of states, per eV and atom and averaged over about 0.1 eV, is highest (0.51) at +1.05 eV. Within 1.5 eV of the Fermi level it is lowest (0.29) at −0.25 eV."]}, "run_times": {"this_property": ["Our DFT code, r²SCAN single point with density of states (16 atoms, 243 k-points, 1,024-point k-mesh for the density of states): 30 s on 16 vCPUs (AMD EPYC)."]}}